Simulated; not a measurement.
{"material": "amorphous SiO₂/largely crystalline HfO₂ with an oxide layer of Rb", "family": "dipole layers between amorphous silica and largely crystalline hafnia", "design": {"dopant": "Rb", "codopant": null, "share": 50}, "added_cations_1e14_per_cm2": {"Rb": 7.26}, "method": "Learned potentials made this structure. NEP89 quenched the two films, and PET-MAD relaxed them, and then, with every mass set to 25 u, melted the middle of the stack at 5000 K, held it at 3200 K for 4.5 ps, cooled it to 1400 K in 9 ps and then to 100 K, and relaxed it. r²SCAN at 500 eV (PAW, Γ point, dipole correction) then relaxed it for up to 12 steps, towards 0.12 eV/Å. Atoms tagged 0 stayed where the potentials put them, and those tagged 2 moved as one body. The undoped stacks' and crystalline oxides' values were calculated beforehand in the DFT code, with the same PAW files. A threshold shift is the vacuum step of a blank, which is the same stack with a layer of HfO₂, less this stack's.", "check_against_measurements": "This method missed its check: for six elements, differences between mean shifts were 0.32 V off, where 0.25 was allowed and predicting no change gives 0.44. That supports a large change's direction, and not its size. The other quantities are unchecked. No measured shift was compared for Rb.", "limits": "There is no silicon channel, gate metal or fixed charge, and the layer was put at the interface by hand. The potentials have no explicit long-range electrostatics. PET-MAD's energies favour large dipoles more than r²SCAN's do, so it probably exaggerates differences between layers. The slab's free faces can set its gap. The melt's height is fixed by an assumed volume for each oxide, which the added thickness mostly repeats.", "note": "This is one small glass. Its step scatters from glass to glass by 0.6 to 1.2 V, depending on the layer, so only the mean of many is a prediction. A state's shares are as the DFT code divides it among the atoms, and another division would give other shares.", "zero_of_the_shifts": "The blank only adds HfO₂ to HfO₂, which should shift nothing, yet its vacuum step lies 0.26 ± 0.05 V from that of the stack with no layer, for an unknown cause. So the zero of these shifts is unsure by about that much, and those from the blank were mostly more negative than the measured ones.", "threshold_shift_of_all_cells_V": {"mean": -2.166, "standard_error": 0.126, "cells": 112, "mean_from_the_stack_with_no_layer": -1.906}, "r2SCAN": {"vacuum_step_hafnia_less_silica_eV": 2.019, "slab_gap_eV": 2.329, "highest_filled_state_shares": {"O": 0.95, "Si": 0.0, "Hf": 0.05, "Rb": 0.0}, "lowest_empty_state_shares": {"O": 0.69, "Si": 0.26, "Hf": 0.0, "Rb": 0.04}, "threshold_shift_V": -3.358, "largest_force_left_eV_per_angstrom": 0.067, "dopants": {"Rb": {"effective_coordination_number": 5.31, "oxygen_bond_angstrom": 2.916, "share_of_its_oxygens_on_Si": 0.49, "share_of_its_oxygens_on_Hf": 0.57}}, "Si_O_Si_bridges": 45, "oxygens_on_one_Si": 6, "O_O_bonds": 0}, "structure_from_the_learned_potentials": {"cell_angstrom": [10.5, 10.5, 30.0], "elements": "O Si O O O O Si O O O Si O O O Si O O Si O Si O Si O O O Si O Si Si O Si Si O O O O Si O O O O O Si O O O O O Si Si Si Si O O O O O O O O Si O O Si Si Si O O Si O Si O Hf O O O Hf Hf Hf O O O Hf Hf O O O Hf Hf O O Hf O O O O Hf O O Hf Hf Hf O O O O O O Hf O Hf O O O O O Hf O Hf Hf O Hf O Hf O O O O O O Hf O Hf O O O O O Hf Hf O O O O O Rb Rb Rb Rb Rb O Rb Rb Rb O O", "tags": "101011110110010110111010100010111101110000100001001010100100000101101100222222211122122112121111122112221122211121212121212121212211221212111211111111111111", "positions_angstrom": [[9.756, 1.475, 15.232], [9.276, 6.598, 8.994], [1.04, 10.012, 9.969], [2.996, 5.014, 5.277], [9.147, 2.787, 10.35], [10.164, 8.391, 11.542], [0.244, 4.899, 12.885], [0.623, 0.142, 12.5], [1.563, 6.036, 7.008], [8.772, 6.418, 10.519], [1.791, 1.242, 12.205], [9.256, 2.443, 7.562], [2.486, 1.594, 9.002], [3.886, 3.922, 11.875], [8.118, 1.306, 7.451], [9.048, 0.183, 10.673], [3.228, 6.439, 15.42], [5.619, 5.34, 8.548], [2.987, 0.465, 11.384], [2.512, 0.228, 9.856], [10.18, 3.542, 13.527], [3.418, 9.474, 7.531], [3.774, 4.002, 14.514], [8.483, 7.932, 8.476], [6.436, 4.254, 12.246], [4.455, 5.193, 5.98], [5.246, 6.572, 5.618], [1.819, 4.564, 6.345], [6.646, 2.705, 12.71], [4.248, 5.209, 7.638], [2.602, 5.115, 14.896], [0.195, 3.303, 10.396], [1.674, 5.308, 13.508], [0.403, 4.655, 11.263], [0.328, 7.123, 8.941], [7.774, 7.881, 12.648], [10.409, 9.935, 11.176], [4.753, 6.473, 12.265], [0.644, 3.569, 8.849], [4.739, 2.2, 7.694], [10.146, 8.079, 6.567], [4.772, 8.794, 6.956], [9.011, 7.244, 11.956], [6.522, 4.073, 8.029], [7.016, 1.912, 6.417], [3.622, 9.763, 9.134], [6.17, 6.789, 8.076], [7.004, 1.729, 11.44], [5.922, 2.996, 6.938], [5.887, 7.631, 6.703], [8.135, 1.506, 10.319], [8.675, 8.676, 7.05], [2.547, 2.029, 13.379], [8.685, 10.321, 7.099], [1.11, 2.221, 11.13], [0.257, 4.085, 6.242], [2.465, 3.141, 6.866], [9.79, 6.206, 12.983], [2.119, 8.528, 7.384], [7.323, 1.287, 8.866], [10.026, 3.853, 7.695], [3.101, 0.407, 6.798], [5.366, 3.873, 5.678], [5.104, 5.064, 11.696], [0.922, 7.451, 7.447], [9.178, 2.828, 14.63], [7.788, 2.622, 13.811], [9.201, 5.213, 8.096], [3.854, 3.032, 13.242], [5.316, 5.259, 10.082], [3.167, 1.871, 7.546], [7.318, 8.254, 6.213], [9.621, 2.47, 23.193], [8.266, 9.474, 24.654], [3.016, 5.97, 24.663], [8.266, 5.97, 24.655], [9.634, 5.969, 23.186], [6.965, 4.218, 24.292], [9.634, 9.471, 23.185], [9.777, 0.408, 19.13], [1.65, 9.592, 20.8], [4.96, 10.018, 15.982], [1.719, 7.72, 24.293], [6.971, 7.721, 24.285], [9.23, 5.772, 21.052], [8.208, 0.734, 22.703], [5.816, 2.472, 24.721], [8.104, 4.14, 20.572], [9.247, 0.572, 17.108], [2.958, 4.212, 22.712], [9.471, 2.636, 21.034], [1.712, 0.722, 24.3], [8.711, 4.853, 18.616], [0.197, 9.746, 16.896], [5.778, 3.848, 17.473], [0.809, 4.159, 19.101], [7.642, 3.437, 17.463], [0.564, 2.47, 24.723], [5.487, 4.218, 22.908], [0.283, 2.131, 19.621], [10.243, 6.322, 19.428], [4.382, 5.97, 23.191], [0.238, 4.218, 22.91], [5.826, 5.975, 24.713], [7.38, 1.662, 16.538], [4.401, 2.301, 21.089], [2.97, 7.722, 22.709], [5.486, 0.724, 22.909], [4.37, 2.472, 23.2], [1.832, 2.463, 20.871], [6.046, 0.327, 17.259], [3.891, 6.064, 21.026], [5.827, 9.469, 24.715], [0.089, 6.288, 17.389], [5.497, 7.722, 22.897], [1.885, 0.85, 18.879], [6.965, 0.723, 24.292], [4.234, 9.463, 20.995], [4.381, 9.472, 23.193], [3.124, 0.721, 20.531], [3.008, 2.473, 24.681], [2.888, 7.881, 20.623], [8.209, 4.211, 22.704], [5.284, 3.083, 19.417], [0.575, 5.974, 24.717], [1.646, 4.253, 15.911], [3.015, 9.473, 24.665], [7.692, 9.75, 17.466], [0.238, 0.725, 22.909], [2.957, 0.734, 22.714], [2.478, 4.48, 20.609], [3.555, 4.033, 19.059], [1.713, 4.217, 24.299], [8.258, 2.472, 24.672], [8.977, 4.013, 15.794], [0.249, 7.721, 22.9], [1.448, 6.285, 20.478], [8.221, 7.722, 22.699], [0.829, 9.475, 18.865], [0.143, 4.376, 17.154], [2.476, 8.24, 18.68], [0.574, 9.468, 24.716], [6.23, 4.558, 20.369], [7.377, 2.55, 19.227], [9.889, 2.495, 17.73], [2.31, 6.889, 11.029], [5.675, 7.563, 14.501], [4.546, 6.298, 17.878], [3.069, 1.964, 16.591], [9.18, 7.747, 15.596], [9.908, 8.208, 19.478], [6.07, 8.597, 10.647], [2.476, 8.943, 15.672], [7.354, 9.65, 20.42], [5.224, 2.165, 13.303], [4.86, 1.04, 18.775]]}, "structure_after_r2SCAN": {"cell_angstrom": [10.5, 10.5, 30.0], "elements": "O Si O O O O Si O O O Si O O O Si O O Si O Si O Si O O O Si O Si Si O Si Si O O O O Si O O O O O Si O O O O O Si Si Si Si O O O O O O O O Si O O Si Si Si O O Si O Si O Hf O O O Hf Hf Hf O O O Hf Hf O O O Hf Hf O O Hf O O O O Hf O O Hf Hf Hf O O O O O O Hf O Hf O O O O O Hf O Hf Hf O Hf O Hf O O O O O O Hf O Hf O O O O O Hf Hf O O O O O Rb Rb Rb Rb Rb O Rb Rb Rb O O", "tags": "101011110110010110111010100010111101110000100001001010100100000101101100222222211122122112121111122112221122211121212121212121212211221212111211111111111111", "positions_angstrom": [[9.59, 1.702, 15.326], [9.276, 6.598, 8.994], [1.014, 10.026, 9.951], [2.996, 5.014, 5.277], [9.108, 2.864, 10.318], [10.069, 8.44, 11.47], [0.184, 4.953, 12.922], [0.604, 0.137, 12.486], [1.563, 6.036, 7.008], [8.752, 6.414, 10.501], [1.751, 1.261, 12.197], [9.256, 2.443, 7.562], [2.486, 1.594, 9.002], [3.789, 4.073, 11.954], [8.118, 1.306, 7.451], [9.024, 0.264, 10.675], [3.167, 6.482, 15.442], [5.619, 5.34, 8.548], [2.957, 0.481, 11.381], [2.493, 0.227, 9.858], [10.031, 3.647, 13.555], [3.418, 9.474, 7.531], [3.627, 3.987, 14.625], [8.483, 7.932, 8.476], [6.357, 4.346, 12.221], [4.455, 5.193, 5.98], [5.246, 6.572, 5.618], [1.819, 4.564, 6.345], [6.552, 2.799, 12.688], [4.248, 5.209, 7.638], [2.493, 5.144, 15.008], [0.17, 3.34, 10.41], [1.608, 5.324, 13.571], [0.4, 4.666, 11.295], [0.328, 7.123, 8.941], [7.682, 7.909, 12.576], [10.366, 9.977, 11.162], [4.718, 6.611, 12.173], [0.644, 3.569, 8.849], [4.739, 2.2, 7.694], [10.146, 8.079, 6.567], [4.772, 8.794, 6.956], [8.947, 7.28, 11.936], [6.522, 4.073, 8.029], [7.016, 1.912, 6.417], [3.622, 9.763, 9.134], [6.17, 6.789, 8.076], [6.944, 1.825, 11.41], [5.922, 2.996, 6.938], [5.887, 7.631, 6.703], [8.104, 1.579, 10.33], [8.675, 8.676, 7.05], [2.459, 2.099, 13.345], [8.685, 10.321, 7.099], [1.043, 2.193, 11.092], [0.257, 4.085, 6.242], [2.465, 3.141, 6.866], [9.782, 6.298, 12.943], [2.119, 8.528, 7.384], [7.323, 1.287, 8.866], [10.026, 3.853, 7.695], [3.101, 0.407, 6.798], [5.366, 3.873, 5.678], [5.032, 5.159, 11.693], [0.922, 7.451, 7.447], [8.991, 3.03, 14.695], [7.678, 2.714, 13.786], [9.201, 5.213, 8.096], [3.757, 3.124, 13.292], [5.255, 5.248, 10.061], [3.167, 1.871, 7.546], [7.318, 8.254, 6.213], [9.073, 2.75, 23.278], [7.718, 9.754, 24.738], [2.467, 6.25, 24.748], [7.717, 6.25, 24.74], [9.086, 6.249, 23.271], [6.416, 4.498, 24.377], [9.085, 9.751, 23.269], [9.246, 0.674, 19.169], [1.036, 9.804, 20.918], [4.481, 10.343, 15.753], [1.171, 8.0, 24.378], [6.422, 8.001, 24.369], [8.711, 6.047, 21.108], [7.659, 1.014, 22.788], [5.268, 2.752, 24.806], [7.568, 4.428, 20.666], [8.838, 0.841, 17.15], [2.409, 4.492, 22.797], [8.923, 2.911, 21.102], [1.163, 1.002, 24.385], [8.253, 5.16, 18.666], [-0.206, 10.014, 16.977], [5.43, 4.208, 17.498], [0.352, 4.405, 19.185], [7.276, 3.732, 17.522], [0.015, 2.75, 24.808], [4.938, 4.498, 22.993], [-0.25, 2.413, 19.721], [9.749, 6.526, 19.482], [3.833, 6.25, 23.276], [-0.31, 4.498, 22.995], [5.278, 6.255, 24.798], [7.07, 2.004, 16.446], [3.896, 2.5, 21.057], [2.422, 8.002, 22.794], [4.937, 1.004, 22.993], [3.821, 2.752, 23.285], [1.275, 2.752, 21.0], [5.636, 0.675, 16.987], [3.384, 6.348, 21.087], [5.279, 9.749, 24.799], [-0.232, 6.466, 17.42], [4.948, 8.002, 22.982], [1.35, 1.111, 19.028], [6.416, 1.003, 24.377], [3.655, 9.762, 21.068], [3.833, 9.752, 23.277], [2.496, 0.994, 20.723], [2.459, 2.753, 24.766], [2.348, 8.126, 20.729], [7.66, 4.491, 22.789], [4.79, 3.309, 19.356], [0.026, 6.254, 24.802], [1.453, 4.393, 16.014], [2.467, 9.753, 24.75], [7.229, 10.036, 17.309], [-0.311, 1.005, 22.994], [2.408, 1.014, 22.799], [2.005, 4.743, 20.673], [3.081, 4.325, 19.104], [1.164, 4.497, 24.384], [7.71, 2.752, 24.757], [8.743, 4.261, 15.776], [-0.3, 8.001, 22.985], [0.93, 6.53, 20.574], [7.673, 8.002, 22.784], [0.287, 9.713, 18.993], [-0.118, 4.582, 17.195], [1.949, 8.513, 18.777], [0.025, 9.748, 24.801], [5.696, 4.782, 20.389], [6.933, 2.828, 19.245], [9.457, 2.775, 17.789], [2.193, 7.046, 11.32], [5.364, 7.903, 14.476], [4.356, 6.597, 18.211], [2.248, 1.723, 16.493], [8.656, 7.944, 15.949], [9.344, 8.399, 19.378], [6.005, 8.73, 10.725], [2.06, 8.781, 16.028], [6.692, 10.297, 20.454], [5.125, 2.252, 13.247], [4.548, 1.382, 18.487]]}, "run_times": ["melt and quench of 2 cells with the learned potential PET-MAD, 64 runs (156 atoms): 2,021 to 5,232 s each on 4 vCPUs (AMD EPYC, Intel Xeon).", "r²SCAN relaxation, 121 runs (156 atoms): 140 to 1,164 s each on 16 vCPUs (AMD EPYC, Intel Xeon).", "HSE06 single point, 4 runs (156 atoms): 389 to 1,005 s each on 16 vCPUs (AMD EPYC, Intel Xeon)."]}